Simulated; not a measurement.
{"formula": "Hg3AsS4Cl", "space_group": "P6_3mc", "property": "the band gap in the modified Becke–Johnson potential, a semilocal stand-in for a hybrid", "method": {"name": "the mBJ potential, starting from the crystal as relaxed in r²SCAN", "program": "VASP 6.6.1", "run_in": "mBJ", "in_general": "Tran and Blaha's potential (2009) is made for gaps. It is self-consistent on the ground state's structure and magnetic order, without spin–orbit coupling. In our tests against measured gaps, it erred by 0.2 eV without bias for 29 common s–p semiconductors, where r²SCAN was 0.55 too low. mBJ averaged 0.7 too low for wide-gap insulators, 0.4 for empty d shells and 1.3 for copper(I). Open d shells can be far off. VASP gives the potential and its levels, and our own scripts find the band edges.", "caveats": ["The authors of mBJ fitted its two parameters to the measured band gaps of 23 solids, and this crystal may have been among them."]}, "structure": {"cell": {"a": 7.511, "c": 9.263}, "sites": [["Hg", "6c", 0.4967, 0.5033, 0], ["As", "2a", 0, 0, 0.0166], ["S", "2b", "1/3", "2/3", 0.1349], ["S", "6c", 0.1487, 0.8513, 0.3853], ["Cl", "2b", "1/3", "2/3", 0.7115]], "relaxed_in": "r²SCAN", "starting_structure": "a measured one from the Crystallography Open Database"}, "values": {"band_gap_in_mBJ_in_eV": 2.29, "excess_of_the_least_direct_gap_over_the_band_gap_in_mBJ_in_eV": 0.31}, "notes_on_the_results": {"notes": ["Band gap in mBJ, by VASP, on the structure that r²SCAN gave: 2.29 eV, indirect, from K to a point near k = (0, 0, 0.13). The least direct gap is 2.60 eV, at a point near k = (0.06, 0.02, 0). Here k is in the reciprocal axes of the conventional cell.", "The potential's strength c, which follows from the cell's mean of |∇ρ|/ρ, is 1.29. Becke and Johnson's own potential has c = 1.", "Band gap in r²SCAN itself, by our DFT code in the ground state: 1.75 eV, indirect, from K to a point near k = (0, 0, 0.2)."]}, "run_times": {"this_calculation": ["VASP, mBJ ground state and band-edge search (18 atoms, 3×3×3 k-mesh): 8.5 min on 16 vCPUs (AMD EPYC)."]}}